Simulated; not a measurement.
{"formula": "VAlB4", "space_group": "P6/mmm", "property": "plasma frequency and Fermi velocity", "method": {"name": "r²SCAN", "program": "The DFT code and BoltzTraP2 26.3.1", "known_error": "In our tests on 28 metals, its plasma frequencies missed the measured ones by 13% in the median and were mostly too high, most of all in the magnets Fe and FeSn, at 1.7 and 2.6 times the measured."}, "notes": ["BoltzTraP2 interpolated the bands from 941 irreducible k-points. The sums over the Fermi surface are at 300 K, without spin–orbit coupling, averaged over magnetic domains. The plasma frequency is Drude's, unscreened. All electrons are taken to have one mean free path λ, which isn't calculated. Correlations that make electrons heavier are left out.", "These are the figures of the magnetic order that is given, and can change much with that order."], "caution": "The crystal's structure or ground state is in some doubt; see the notes after the results.", "values": {"plasma_frequency_eV": 4.23, "rms_fermi_velocity_1e5_m_per_s": 5.95, "resistivity_times_mean_free_path_1e-16_ohm_m2": 16.8, "lowest_plasma_frequency_eV": 3.41, "highest_plasma_frequency_eV": 4.58, "resistivity_times_mean_free_path_along_best_axis_1e-16_ohm_m2": 14.2, "resistivity_times_mean_free_path_along_worst_axis_1e-16_ohm_m2": 26.8}, "structure": {"cell": {"a": 2.951, "c": 6.489}, "sites": [["V", "1a", 0, 0, 0], ["Al", "1b", 0, 0, 0.5], ["B", "4h", "1/3", "2/3", 0.2484]], "relaxed_in": "r²SCAN", "starting_structure": "a calculated one from the Open Quantum Materials Database"}, "ground_state": {"method": "r²SCAN", "program": "dft", "energy_above_hull_meV_per_atom": 39, "magnetic_order": "antiferromagnetic"}, "notes_on_the_results": {"notes": ["The plasma frequency is 4.58 eV in the ab plane and 3.41 along c, with a root mean square of 4.23. On their own k-mesh, these sums have 0.16 states per eV and atom at the Fermi level.", "The resistivity times λ is 14.2 × 10⁻¹⁶ Ω m² in the ab plane and 26.8 along c, with a harmonic mean of 16.8.", "The remaining notes are on the crystal's structure and ground state.", "Another structure of this formula, one from Alexandria in space group Immm, lies 17 meV per atom below the crystal.", "Only some starts reach its moments, and DFT often gives such a metal moments that the real one lacks, so this one's may not be real."]}, "run_times": {"this_property": ["r²SCAN single point with band energies, 5 runs (12 atoms, 1,500 k-points, spin-polarised): from 8 s (bands at 149 k-points) to 20 s (bands at 941 k-points) on 16 vCPUs, summing to 76 s.", "BoltzTraP2, band interpolation and Boltzmann transport, 3 runs (12 atoms, 8 bands): from 8 s (149 irreducible k-points) to 10 s (941 irreducible k-points) on 4 vCPUs (AMD EPYC), summing to 26 s.", "Together these used 22 vCPU-minutes."]}}